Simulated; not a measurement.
{"formula": "AgAsS2", "space_group": "P2_1", "property": "relaxed structure and formation energy", "method": {"name": "r²SCAN", "program": "dft", "known_error": "On compounds other than oxides and halides in our tests, it missed measured formation enthalpies by 0.06 eV per atom and volumes by 1.6% on average. Its competing phases and elements may have used any of our builds. Put on one zero, their energies agreed within 0.13 meV per atom in nine of ten, but about one magnetic run in fifty ended in another state."}, "notes": ["A learned potential took the relaxation's first steps, and DFT finished it. No distortion of lower symmetry was looked for, except any that an order of spins or orbitals brings, so the crystal may be unstable against one.", "The hull is built from a list of measured and predicted phases of these elements, in the same method. Most of those were relaxed by a learned potential and then loosely by DFT, which in a few left the potential's cell as it was.", "In our tests the cohesive energies of 22 transition metals missed by 0.4 eV per atom on average, and a compound carries its elements' errors in proportion.", "A label such as S1 counts that element's sites, in the structure's order.", "The formation energy is relative to fcc Ag, black As (not its usual form) and orthorhombic S₈.", "r²SCAN puts Cu's and Ag's filled d levels too high, so such a compound's gap is typically 0.6 to 1.1 eV too narrow, and can close."], "values": {"formation_energy_eV_per_atom": -0.147, "energy_above_hull_meV_per_atom": 30, "cohesive_energy_eV_per_atom": 3.06, "band_gap_eV": 1.25, "gap_is_direct": false, "least_direct_gap_eV": 1.49, "density_g_per_cm3": 4.73, "volume_Å3_per_atom": 21.65, "magnetic_order": "none", "dimensions_of_bonding": 3, "is_polar": true, "nearest_neighbours_Å": {"As–S": 2.23, "Ag–S": 2.54}, "neighbours": {"Ag": "4 S at 2.54 to 2.99 Å and 2 Ag at 3.09 Å [AgS₄, with angles of 79 to 143°; 1 more S at 3.54 Å]", "As": "3 S (1 at 2.23, 1 at 2.30 and 1 at 2.36 Å) [AsS₃ trigonal pyramid]", "S1": "2 As at 2.30 and 2.36 Å (103° apart) and 1 Ag at 2.72 Å", "S2": "1 As at 2.23 Å and 3 Ag (1 at 2.54, 1 at 2.55 and 1 at 2.99 Å)"}, "lowest_mixture_of_other_formulas": [{"formula": "Ag3AsS3", "space_group": "C2/c", "share_of_atoms": 0.583, "formation_energy_eV_per_atom": -0.17, "structure_is_from": "the Materials Project"}, {"formula": "As2S3", "space_group": "P2_1/c", "share_of_atoms": 0.417, "formation_energy_eV_per_atom": -0.168, "structure_is_from": "the Materials Project"}], "energy_above_that_mixture_meV_per_atom": 22}, "measured": ["Measured on AgAsS2 (phase not stated): band gap 1.95 eV.", "Measured on AgAsS2 (phase not stated): band gap 2.08 eV (295 K, indirect, polarization perpendicular to crystal axis, indirect absorption edge).", "Measured on AgAsS2 (phase not stated): band gap 2.11 eV (295 K, indirect, polarization parallel to crystal axis, indirect absorption edge).", "Measured on AgAsS2 (smithite, C2/c): density 4.88 g/cm³ (directly measured on mineral).", "Measured on AgAsS2 (smithite, C2/c): density 4.926 g/cm³ (calculated from measured cell, X-ray).", "Measured on AgAsS2 (phase not stated): smallest direct gap 2.14 eV (293 K, photoconductivity spectral maximum).", "Measured on AgAsS2 (R-3): volume 21.44 Å³/atom (diffraction)."], "structure": {"cell": {"a": 5.248, "b": 4.359, "c": 7.577, "beta": 91.95}, "sites": [["Ag", "2a", 0.1497, 0, 0.1036], ["As", "2a", 0.2792, -0.0091, 0.6134], ["S", "2a", 0.2989, 0.636, 0.3797], ["S", "2a", 0.3037, 0.6821, 0.8473]], "relaxed_in": "r²SCAN", "before_relaxation": {"source": "a calculated one from the Alexandria database", "space_group": "P2_1", "cell": {"a": 5.222, "b": 4.39, "c": 7.7, "beta": 90.21}, "sites": [["Ag", "2a", 0.1489, 0, 0.11], ["As", "2a", 0.2794, 0.0199, 0.6198], ["S", "2a", 0.2858, 0.6607, 0.3883], ["S", "2a", 0.3075, 0.7012, 0.8484]]}}, "notes_on_the_results": {"notes": ["Through its 4 S, Ag shares corners with 6 Ag (Ag–S–Ag 75 to 143°) and 5 As. Through its 3 S, As shares corners with 5 Ag and 2 As (As–S–As 103°).", "The crystal lies 30 meV per atom above another structure of this formula, a measured one (COD 9008166) in space group R-3. That structure has a formation energy of −0.177 eV per atom and 22.1 Å³ per atom, and is listed with 24 atoms in its primitive cell. On its own mesh of k-points, that structure's gap is 1.8 eV in r²SCAN.", "No moments survive from a start with parallel spins.", "The band gap is indirect, from a point near k = (0.5, 0.34, 0) to the zone-boundary point k = (0.5, 0, 0). The least direct gap lies at the zone-boundary point k = (0.5, 0, −0.5). Here k is in the reciprocal axes of the conventional cell."]}, "run_times": {"relaxation_and_ground_state": ["The learned potential PET-MAD, first guess at the structure, which DFT may not use (8 atoms): 23 s on 4 vCPUs (AMD EPYC).", "r²SCAN single point, 2 runs (8 atoms): 17 s (60 k-points, spin-polarised) and 34 s (224 k-points) on 4 vCPUs (Intel Xeon).", "r²SCAN relaxation (8 atoms, 60 k-points, 9 steps): 41 s on 4 vCPUs (Intel Xeon).", "r²SCAN single point with band energies, 3 runs (8 atoms, 60 k-points): from 16 s (bands at 19 k-points) to 24 s (bands at 115 k-points) on 4 vCPUs, summing to 59 s.", "Together these used 12 vCPU-minutes."]}}